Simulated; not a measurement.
{"formula": "Co5Zn", "space_group": "P-62m", "property": "magnetic moments under pressure", "method": {"name": "r²SCAN, from cells of slightly less and more volume with the shape and atoms relaxed, at 0 K", "program": "dft", "known_error": "In our tests of r²SCAN on three strongly magnetic metals, the net moment's fall with pressure was within 12% of the measured one in two of them, but three times too small in YFe₂, and in 29 crystals whose d ln m/d ln V was 1 or more, another meta-GGA found no magnetic order in half, and typically differed by a factor of two in the rest."}, "notes": ["The remaining notes are on the crystal's structure and ground state.", "r²SCAN puts the magnetic metals Cr, Fe and Co too low in energy beside many of their compounds, so one that has been made can seem unstable, most of all where that element is among its competing phases.", "r²SCAN can give a metal moments that are too large, or that the real one lacks, and can choose the wrong order."], "structure": {"cell": {"a": 4.32, "c": 4.091}, "sites": [["Co", "2c", "1/3", "2/3", 0], ["Co", "3g", 0.3375, 0, 0.5], ["Zn", "1a", 0, 0, 0]], "relaxed_in": "r²SCAN", "starting_structure": "a calculated one from the Alexandria database"}, "values": {"log_moment_slope_with_log_volume": 0.67, "hydrostatic_bulk_modulus_GPa": 195}, "ground_state": {"method": "r²SCAN", "program": "dft", "energy_above_hull_meV_per_atom": 63, "magnetic_order": "ferromagnetic"}, "notes_on_the_results": {"notes": ["With 2% less and more volume (steps of 0.02 in ln V), and the shape and atoms relaxed, in the same magnetic order, the pressure changes by +4.06 and −3.73 GPa, which is a bulk modulus of 195 GPa. Each 1% of volume changes a by 0.35% and c by 0.30%.", "The integral of the spin density's size, which is 1.71 μB per atom, changes by −1.39% when squeezed and by +1.29% when stretched, so d ln m/d ln V is 0.67. The net moment changes by −0.119 and +0.108 μB per formula unit."]}, "run_times": {"this_property": ["r²SCAN relaxation in a fixed cell, 5 runs (6 atoms, 12×12×12 k-mesh, spin-polarised): from 10 s (2 steps) to 34 s (3 steps) on 16 vCPUs, summing to 1.7 min."]}}